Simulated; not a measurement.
{"formula": "SrPdAl", "space_group": "P4/nmm", "property": "optical response and colour of a metal", "method": {"name": "r²SCAN", "program": "dft", "known_error": "In our tests on 21 metals, its reflectance near 633 nm missed the measured one by 4 percentage points in the median, but by 19 to 28 in copper, TiN and AuAl₂, and in an earlier test by 38 in VN."}, "notes": ["The spectrum is that of independent particles, without local fields or spin–orbit coupling. The free electrons' damping isn't calculated, but taken as 0.1 eV. The transitions between bands are smeared by 0.1 eV, and their lifetimes, which would smooth peaks and dips, are left out.", "A reflectance is a flat surface's at normal incidence, and the colour is that of its mirror reflection in daylight. They and ε are means over polarisations. The film is free-standing and has that mean ε, and the sunlight is AM1.5G. The sphere is far smaller than the wavelength, and a value for a range is a mean over photon energy.", "The lowest plasmon is taken as the first energy at which ε₁ rises through zero with an ε₂ under 2, or under 5 if that zero is sharp. The strongest peak of energy loss can lie far higher. Over 8 eV ε₁ often grazes zero, so the plasmon can be many eV wide, and another zero could have counted. Its energy hasn't been tested against measurement."], "caution": "The crystal's structure or ground state is in some doubt; see the notes after the results.", "structure": {"origin_choice": 2, "cell": {"a": 4.349, "c": 7.734}, "sites": [["Sr", "2c", 0.25, 0.25, 0.3343], ["Pd", "2c", 0.25, 0.25, 0.8263], ["Al", "2a", 0.75, 0.25, 0]], "relaxed_in": "r²SCAN", "starting_structure": "a calculated one from the Alexandria database"}, "values": {"unscreened_plasma_energy_of_free_electrons_eV": 5.14, "least_unscreened_plasma_energy_over_polarisations_eV": 2.57, "polarisation_of_plasmon_and_onset": "across c", "lowest_plasmon_eV": 11.64, "interband_onset_eV": null, "reflectance_percent": {"450 nm": 51, "550 nm": 71, "633 nm": 74, "650 nm": 73}, "permittivity_at_633_nm": {"ε1": -11, "ε2": 14}, "interband_ε2": {"0.5 eV": 53, "0.75 eV": 42, "1 eV": 16, "1.25 eV": 12, "1.5 eV": 17, "2 eV": 13, "3 eV": 4.9, "5 eV": 3.3}, "plasmonic_quality_−ε1/ε2_at_633_nm": 0.78, "colour_CIELAB": {"L*": 87, "a*": -3, "b*": 16, "C*": 16}, "sunlight_absorbed_by_an_opaque_piece_percent": 30, "daylight_through_a_10_nm_film_percent": 41, "width_of_hyperbolic_range_eV": 0.08, "absorption_of_a_small_sphere_in_water_um2_per_um3": {"400 to 700 nm": 38, "700 to 1350 nm": 3.5}, "mean_interband_ε2_from_800_to_2500_nm": 25}, "ground_state": {"method": "r²SCAN", "program": "dft", "energy_above_hull_meV_per_atom": 28, "magnetic_order": "none"}, "notes_on_the_results": {"notes": ["The free electrons' plasma energy is 5.14 eV (6.0 across c and 2.6 along c). The plasmon is given for light polarised across c, where the crystal conducts best. That polarisation's ε₁ first rises through zero at 4.24 eV, but with an ε₂ of 2.9 that is too damped to count as a plasmon. With such a loss a zero counts only if its width is under a fifth of its energy, and this one's width is 1.31 eV. The lowest zero that is sharp, or has little loss, is the plasmon at 11.64 eV. By axis, the lowest plasmons are: none under 8 eV (a zero at 4.24 eV is too damped) across c and 7.57 eV (a zero at 0.36 eV is too damped) along c.", "Up to 8 eV, the mean ε₂ of the transitions between bands has local peaks of 16 at 1.6 eV and 4.0 at 4.6 eV. For light polarised across c, the ε₂ of the transitions between bands is already over 1 at 0.3 eV, the lowest energy that is looked at, so no onset is given. A clear window, in which it stays under 1 just above the plasmon, is looked for only where the plasmon lies under 5 eV.", "At 633 nm, depending on the polarisation, it reflects 76% across c and 68% along c, a contrast of 8 points.", "Between 0.5 and 5 eV, a small sphere of it in water absorbs with its most prominent peak at 3.80 eV, where its cross-section for each volume is 99 μm² per μm³ and ε is −2.1 + 3.3i. The sphere's plasmon needs ε₁ near −3.5 and a small ε₂.", "From 1.24 eV to 1.32 eV the crystal is hyperbolic: ε₁ is negative for one polarisation and positive for another, and in both larger in size than ε₂. The loss matters least at 1.28 eV, where ε is −27 + 10i across c and 19 + 18i along c. Its lower end is set by the positive ε₁, and just beyond it ε is 17 + 17i along c. Its upper end is set by the positive ε₁, and just beyond it ε is 21 + 21i along c.", "The remaining notes are on the crystal's structure and ground state.", "Another structure of this formula, one built by analogy with a form of CaPdAl, in space group Pbcm, lies 15 meV per atom below the crystal."]}, "run_times": {"this_property": ["r²SCAN single point with independent-particle optics (6 atoms, 392 k-points, 196-point k-mesh for the optics, 96 bands, k·p interpolation between the k-points): 45 s on 4 vCPUs (AMD EPYC)."]}}